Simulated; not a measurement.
{"film": "amorphous InGaZnO₄", "defect": "one added H", "method": "Plane-wave PAW DFT in VASP 6.6.1, with the potentials In_d, Ga_d_GW, Zn, O and H, at 450 eV, in a periodic amorphous cell of about 72 metal atoms, made self-consistent at the one k-point (¼, ¼, ¼). Each run begins with a rough one in PBEsol, which in a charged cell gives a BRMIX warning, as it starts from neutral atoms. Every run is a single point at a structure that r²SCAN relaxed in our DFT code, in a cell that a learned potential had quenched. A defect's structure is a minimum from a search about one site. It needn't be the lowest there, nor its charge the stable one. The cell has one defect for about 100 O, and a uniform background cancels any charge. Its O are matched to the perfect film's by the least movement, which also names any vacant site, and a distance from the defect is from the nearest of that site and its H. The O K edge is the absorption of X-rays by one O's 1s electron, in the dipole approximation, as the mean of three polarisations. The cell is made self-consistent, without spin, with a whole 1s electron or half of one taken from that O and from the cell, in the meta-GGA r²SCAN or LAK. With that density held, the empty levels are found at four special k-points. A line's energy is its level, plus the cost in total energy of the whole hole in the same functional, plus one constant for each method, which puts crystalline ZnO's highest peak at 537.6 eV, the median of seven published spectra, which span 1.1 eV. Lines are Gaussians, 1 eV wide at half height, and there are no vibrations or excitations of a second electron. Everything is for 528 to 548 eV. The edge is where the cross-section first reaches 0.25 Mb, the mean energy is weighted by it, and a peak is a maximum that stands out by 3% of the highest. An initial-state shift is the depth of r²SCAN's 1s level with no hole, less the mean in the perfect cell. For that, the levels of the half of the atoms that lie furthest from the defect are aligned with the perfect cell's. The O is the hydroxyl's, or at a vacancy the one within 4 Å whose level the vacancy changes most, up or down. It's compared with the O at the same site of the perfect film. A film's spectrum would be the mean over all its O. The initial-state shifts aren't corrected for the charged defect's periodic images or background. In, Ga and Zn count as bonded to O within 2.65, 2.35 and 2.5 Å, and to H within 2.45, 2.2 and 2.25, and H to O within 1.3.", "film's_making": "The film is modelled by 8 cubic, periodic and stoichiometric cells of 168 atoms, with no surface and no hydrogen of their own. A learned potential cooled each from a melt, at 10 K/ps from 1,900 to 700 K, at no pressure. r²SCAN relaxed the cells to zero pressure, though a cube keeps a shear stress of about 1 GPa, and aged them: it put a vacancy (neutral, and +2) or a proton at each O, or a hydride beside each metal atom, relaxed, undid that and relaxed again, and kept any form that was over 0.04 eV lower with no O–O or metal–metal bond. A wider search can still find lower ones. A sputtered or ALD film isn't made so, and its structure may differ.", "known_errors": "At three sites in r²SCAN with a whole hole, a 3×3×3 mesh in place of the four k-points changed the cross-section by 1% on average, and moved the edge and peaks by at most 0.1 eV, though a faint peak can come or go. No larger cell was tried, and no second code has repeated a spectrum.", "lab_check": "Six measured peaks of crystalline β-Ga₂O₃, In₂O₃ and Mg(OH)₂ were compared with our nearest ones. On the scale that we had fixed beforehand, from the highest peaks of ZnO and MgO, r²SCAN's with a whole hole were 1.0 eV off on average, or 30% of the peaks' spacing, which misses our bar of 15%. That matched different peaks of MgO, so after seeing the spectra we set the scale here on ZnO alone. On it the miss is 0.5 eV (15%) with a whole hole in either functional, which is no fresh test. Half a hole does as well on the oxides, but gives no separate first peak in the hydroxide. The heights weren't checked, and we found no measured spectrum of a film like these or of a defect.", "series": "O K edges: added H atoms in amorphous InGaZnO₄", "cell": {"name": "cell 3, site 99", "atoms_with_no_defect": "In24 Ga24 Zn24 O96", "side_Å": 12.92, "film's_density_g/cm³": 5.84}, "charge": "+1", "hydrogen_is": "a hydroxyl", "atoms_within_4_Å_of_the_defect_or_described_below,_by_their_numbers_in_this_cell,_xyz_in_Å": "H 168: 0.00 0.00 0.00; O 99: -0.75 0.61 0.17; O 141: 0.97 -1.57 -0.62; Ga 36: -0.34 -2.25 0.53; Zn 53: -2.05 0.18 -1.33; Zn 57: 1.23 -0.28 -2.15; O 85: -0.13 -1.36 2.12; In 2: 0.36 2.45 0.64; Zn 65: -0.82 0.41 2.58; O 75: -1.04 -0.77 -2.62; O 160: 0.97 1.47 2.36; O 74: 2.03 2.22 -0.58; O 154: 0.48 1.36 -2.92; In 10: 1.75 -0.82 2.74; O 112: -2.09 -2.65 0.09; O 79: 3.21 -0.16 -1.33; O 100: 3.26 -0.66 1.37; O 139: -2.50 2.09 -1.61; In 0: 3.04 -2.05 -0.32; O 76: -1.59 3.17 1.11; In 5: 3.72 1.12 0.24; O 82: -3.72 -0.72 -1.00", "O": "atom 99", "is": "a hydroxyl's O", "neighbours_(and_how_many_O_each_metal_has)": "Zn at 2.03 Å (4 O), In at 2.19 Å (5 O), Zn at 2.42 Å (5 O); H at 0.977 Å", "from_the_defect_Å": 0.98, "in_the_perfect_film": "Zn at 1.93 Å (4 O), Zn at 2.04 Å (5 O), In at 2.12 Å (5 O)", "moved_from_there_Å": 0.29, "initial-state_shift_in_r²SCAN_eV": 0.91, "of_which_the_change_from_the_perfect_film_eV": 1.42, "absorption_in_the_perfect_film": {"cross-section_in_Mb_at_every_0.5_eV_from_528_eV": {"r²SCAN, whole hole": "0.00 0.00 0.00 0.01 0.05 0.13 0.25 0.37 0.51 0.65 0.74 0.82 0.87 0.82 0.69 0.69 0.73 0.69 0.63 0.58 0.58 0.64 0.69 0.63 0.53 0.47 0.44 0.43 0.41 0.38 0.36 0.35 0.34 0.36 0.37 0.35 0.36 0.34 0.35 0.39 0.42", "r²SCAN, half a hole": "0.00 0.00 0.01 0.03 0.09 0.20 0.32 0.43 0.55 0.63 0.72 0.87 0.96 0.83 0.76 0.84 0.86 0.81 0.75 0.71 0.75 0.85 0.84 0.75 0.64 0.57 0.54 0.55 0.51 0.48 0.46 0.43 0.42 0.42 0.39 0.39 0.38 0.39 0.42 0.46 0.47", "LAK, whole hole": "0.00 0.00 0.00 0.01 0.06 0.15 0.26 0.38 0.53 0.65 0.73 0.82 0.87 0.79 0.67 0.67 0.70 0.66 0.59 0.54 0.55 0.62 0.67 0.59 0.50 0.45 0.43 0.41 0.40 0.37 0.36 0.34 0.33 0.36 0.36 0.35 0.36 0.34 0.35 0.39 0.42"}, "peaks_in_eV_(and_Mb)": {"r²SCAN, whole hole": "534.0 (0.87), 536.0 (0.73), 539.0 (0.69), 544.8 (0.37)", "r²SCAN, half a hole": "533.9 (0.96), 535.8 (0.87), 538.7 (0.86)", "LAK, whole hole": "534.0 (0.87), 535.9 (0.70), 538.9 (0.67), 544.8 (0.36)"}, "edge_eV": {"r²SCAN, whole hole": 531.01, "r²SCAN, half a hole": 530.73, "LAK, whole hole": 530.95}, "mean_energy_eV": {"r²SCAN, whole hole": 538.3, "r²SCAN, half a hole": 538.4, "LAK, whole hole": 538.26}}, "absorption_with_the_defect": {"cross-section_in_Mb_at_every_0.5_eV_from_528_eV": {"r²SCAN, whole hole": "0.00 0.00 0.00 0.00 0.00 0.00 0.00 0.00 0.02 0.07 0.17 0.34 0.56 0.79 0.96 1.14 1.32 1.20 0.93 0.84 0.89 0.92 0.88 0.86 0.77 0.69 0.66 0.58 0.50 0.46 0.39 0.33 0.31 0.30 0.30 0.32 0.33 0.35 0.33 0.32 0.33", "r²SCAN, half a hole": "0.00 0.00 0.00 0.00 0.00 0.00 0.00 0.01 0.04 0.10 0.20 0.31 0.44 0.56 0.63 0.80 1.05 1.08 0.97 0.94 0.95 0.94 0.99 1.10 1.14 1.13 0.99 0.84 0.76 0.63 0.51 0.45 0.42 0.40 0.40 0.40 0.42 0.40 0.37 0.37 0.36", "LAK, whole hole": "0.00 0.00 0.00 0.00 0.00 0.00 0.00 0.00 0.02 0.07 0.16 0.32 0.56 0.79 0.96 1.16 1.34 1.20 0.93 0.82 0.85 0.88 0.84 0.83 0.75 0.67 0.64 0.59 0.50 0.46 0.40 0.33 0.30 0.30 0.29 0.31 0.32 0.35 0.34 0.32 0.33"}, "peaks_in_eV_(and_Mb)": {"r²SCAN, whole hole": "536.1 (1.33), 538.4 (0.92)", "r²SCAN, half a hole": "536.3 (1.11), 540.1 (1.15)", "LAK, whole hole": "536.0 (1.34), 538.5 (0.88)"}, "edge_eV": {"r²SCAN, whole hole": 533.26, "r²SCAN, half a hole": 533.22, "LAK, whole hole": 533.32}, "mean_energy_eV": {"r²SCAN, whole hole": 539.06, "r²SCAN, half a hole": 539.69, "LAK, whole hole": 539.06}}, "change_from_the_perfect_film_eV": {"edge": {"r²SCAN, whole hole": 2.24, "r²SCAN, half a hole": 2.5, "LAK, whole hole": 2.37}, "mean energy": {"r²SCAN, whole hole": 0.76, "r²SCAN, half a hole": 1.29, "LAK, whole hole": 0.79}}, "run_times": ["r²SCAN ground state, with core levels and field gradients, in VASP, 2 runs (168 to 169 atoms): 440 to 442 s each on 16 vCPUs (AMD EPYC, Intel Xeon).", "r²SCAN single point with a core hole, and its absorption at that density, in VASP, 2 runs (168 to 169 atoms): 1,719 to 2,402 s each on 16 vCPUs (Intel Xeon).", "r²SCAN single point with half a core hole, and its absorption at that density, in VASP, 2 runs (168 to 169 atoms): 2,015 to 2,507 s each on 16 vCPUs (AMD EPYC, Intel Xeon).", "LAK single point with a core hole, and its absorption at that density, in VASP, 2 runs (168 to 169 atoms): 1,550 to 3,428 s each on 16 vCPUs (Intel Xeon).", "LAK ground state, with core levels and field gradients, in VASP, 2 runs (168 to 169 atoms): 636 to 2,858 s each on 16 vCPUs (Intel Xeon)."]}